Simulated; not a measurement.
{"formula": "YInTe2", "space_group": "R-3m", "property": "Bader charges", "method": {"name": "r²SCAN+rVV10, with Bader's analysis of the density", "program": "our DFT code", "known_error": "In our tests on over 100 crystals, our DFT code's and VASP's mean charges of an element differed by 0.01 e in the median, and by about 0.3 e at most, in perchlorates, where our DFT code's match a calculation with all the electrons."}, "notes": ["A Bader charge is not an oxidation state: in a salt it's usually smaller, and in an alloy it also counts how the atoms share the space.", "Our own script averages the atoms' charges, and gives any maximum of the density on a bond between two like atoms of a non-metal or metalloid to those atoms.", "Electrons between the atoms, as in an electride, count as an atom's unless the density has a maximum there.", "The values leave out spin–orbit coupling."], "caution": "The crystal's structure or ground state is in some doubt; see the notes after the results.", "values": {"mean_charges_e": {"Y": 1.83, "In": 0.57, "Te": -1.2}, "mean_basin_volumes_Å3": {"Y": 16.7, "In": 29.4, "Te": 43.4}}, "structure": {"cell": {"a": 4.377, "c": 24.05}, "sites": [["Y", "3a", 0, 0, 0], ["In", "3b", 0, 0, 0.5], ["Te", "6c", 0, 0, 0.2595]], "relaxed_in": "r²SCAN+rVV10", "starting_structure": "a calculated one, made by putting other elements into a structure from the Materials Project or the Crystallography Open Database and relaxing it with the learned potential PET-OMat"}, "ground_state": {"method": "r²SCAN+rVV10", "program": "our DFT code", "energy_above_hull_meV_per_atom": 19, "magnetic_order": "none"}, "notes_on_the_results": {"notes": ["The remaining notes are on the crystal's structure and ground state.", "The ground state's bands, in r²SCAN+rVV10, touch or overlap only slightly, and that functional can close a real gap."]}, "run_times": {"this_property": ["Our DFT code, r²SCAN+rVV10 single point with Bader charges (4 atoms, 1,728 k-points): 19 s on 4 vCPUs (AMD EPYC)."]}}